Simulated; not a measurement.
{"formula": "CaZrS3", "space_group": "Pnma", "property": "point defect", "of": {"defect": "Eu on Ca's site"}, "method": {"name": "HSE06 supercell at one k-point, with the atoms held where r²SCAN left them after a search in PBEsol, and corrected for its size", "program": "VASP 6.6.1, with our DFT code for the band gap and the permittivities, and pydefect 0.10.1 for the correction", "known_error": "Levels of a 4f shell weren't checked against measurement, but in r²SCAN Eu's lay 1.1 and 2.9 eV nearer the valence band, in two crystals, than an empirical model of spectra puts them."}, "notes": ["Charges from +3 to −1 were calculated, in a supercell of 60 atoms whose images lie 9.6 Å apart. There, at one mean-value k-point, away from Γ, VASP relaxed 17 defect structures with PBEsol, and then, with r²SCAN, the best at each charge that the defect held. A relaxation stops, often at its first step in the second functional, once it is predicted to gain under 4 meV more in the first or 8 meV in the second, and that gain is counted. One that runs out of steps may have up to 50 meV left. The size correction (after Kumagai and Oba) uses a static permittivity of 45 to 46 by axis.", "Where Eu has a partly filled d or f shell, its levels are less sure, since its structures and spins come from semilocal functionals, and a hybrid too can misplace such a shell. Spin–orbit coupling is left out, though it is strong in the f shell of Eu.", "Each charge's spin was set by Hund's rule. Only the nearest neighbours are listed, so longer bonds may be left out.", "The remaining notes are on the crystal's structure and ground state.", "The gap in r²SCAN is typically 20 to 30% too narrow, by our tests."], "structure": {"cell": {"a": 7.056, "b": 9.623, "c": 6.556}, "sites": [["Ca", "4c", 0.0921, 0.25, 0.4671], ["Zr", "4a", 0, 0, 0], ["S", "4c", 0.4648, 0.25, 0.6253], ["S", "8d", 0.1904, 0.5635, 0.683]], "relaxed_in": "r²SCAN", "starting_structure": "a calculated one from the Materials Project"}, "values": {"host_band_gap_eV": 2.03, "stable_charges": [1, 0], "transition_levels": [{"charges": "+1/0", "above_valence_band_eV": 0.81, "below_conduction_band_eV": 1.22}]}, "ground_state": {"method": "r²SCAN", "program": "our DFT code", "energy_above_hull_meV_per_atom": 29, "magnetic_order": "none"}, "notes_on_the_results": {"notes": ["VASP then ran HSE06 on two of the defect's structures and on the perfect cell, with the atoms held. Those are the states that were stable in r²SCAN or might become so, with any other spin that lay lowest in PBEsol but that neither of the two could hold, and the hybrid hasn't tested any other charge. The valence-band top is the perfect cell's highest level, moved by r²SCAN's step from its k-point to the true top, and the gap of 2.0 eV is HSE06's by our DFT code.", "As the Fermi level rises through the gap, the defect's charge goes from +1 to 0. (+1/0) lies 0.81 eV above the valence-band top and 1.22 eV below the conduction-band bottom. No negative state was found to be stable in the gap.", "Counting from the valence-band top, the study from r²SCAN's energies, in the same gap, has (+1/0) at 0.82 eV.", "At a charge of +1, with six unpaired electrons and 97% of the atoms' spin on one Eu, it has 8 S at 2.82 to 3.31 Å, where Ca had 8 S at 2.82 to 3.40 Å. At a charge of 0, with seven unpaired electrons and 98% of the atoms' spin on one Eu, it has 8 S at 2.87 to 3.35 Å, where Ca had 8 S at 2.82 to 3.40 Å."]}, "run_times": {"this_property": ["Our DFT code, r²SCAN single point (20 atoms, 24 k-points): 12 s on 4 vCPUs (AMD EPYC).", "Our DFT code, HSE06 single point with band energies (20 atoms, 24 k-points, bands at 5 k-points): 3.0 min on 16 vCPUs (AMD EPYC).", "Our DFT code, r²SCAN single point with band energies (20 atoms, 54 k-points, bands at 4 k-points): 20 s on 4 vCPUs (AMD EPYC).", "Our DFT code, r²SCAN DFPT Γ-point phonons, permittivity and Born charges with their ground state (20 atoms, 36 k-points, 210-point k-mesh for the density and further k-points of its own for the field's response): 2.6 min on 16 vCPUs (AMD EPYC).", "pydefect, finite-size charge corrections, 18 runs: 2 s each on 4 vCPUs, summing to 36 s.", "Its runs, timed or not, include those on the perfect crystal, and the semilocal search for the defect's structures."]}}